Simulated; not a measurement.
{"material": "amorphous SiO₂/largely crystalline HfO₂ with an oxide layer of 75% Ca and 25% Sc", "family": "dipole layers between amorphous silica and largely crystalline hafnia", "design": {"dopant": "Ca", "codopant": "Sc", "share": 25}, "added_cations_1e14_per_cm2": {"Ca": 5.44, "Sc": 1.81}, "method": "Learned potentials made this structure. NEP89 quenched the two films, and PET-MAD relaxed them, and then, with every mass set to 25 u, melted the middle of the stack at 5000 K, held it at 3200 K for 4.5 ps, cooled it to 1400 K in 9 ps and then to 100 K, and relaxed it. r²SCAN at 500 eV (PAW, Γ point, dipole correction) then relaxed it for up to 12 steps, towards 0.12 eV/Å. Atoms tagged 0 stayed where the potentials put them, and those tagged 2 moved as one body. The undoped stacks' and crystalline oxides' values were calculated beforehand in the DFT code, with the same PAW files. A threshold shift is the vacuum step of a blank, which is the same stack with a layer of HfO₂, less this stack's.", "check_against_measurements": "This method missed its check: for six elements, differences between mean shifts were 0.32 V off, where 0.25 was allowed and predicting no change gives 0.44. That supports a large change's direction, and not its size. The other quantities are unchecked. No measured shift was compared for Ca. Measured with Sc alone, in other stacks: −0.05 V for a whole film of its oxide, with fixed charge taken out (Adachi et al., ECS Transactions 11(4), 157, 2007).", "limits": "There is no silicon channel, gate metal or fixed charge, and the layer was put at the interface by hand. The potentials have no explicit long-range electrostatics. PET-MAD's energies favour large dipoles more than r²SCAN's do, so it probably exaggerates differences between layers. The slab's free faces can set its gap. The melt's height is fixed by an assumed volume for each oxide, which the added thickness mostly repeats.", "note": "This is one small glass. Its step scatters from glass to glass by 0.6 to 1.2 V, depending on the layer, so only the mean of many is a prediction. A state's shares are as the DFT code divides it among the atoms, and another division would give other shares.", "zero_of_the_shifts": "The blank only adds HfO₂ to HfO₂, which should shift nothing, yet its vacuum step lies 0.26 ± 0.05 V from that of the stack with no layer, for an unknown cause. So the zero of these shifts is unsure by about that much, and those from the blank were mostly more negative than the measured ones.", "threshold_shift_of_all_cells_V": {"mean": -0.64, "standard_error": 0.078, "cells": 128, "mean_from_the_stack_with_no_layer": -0.376}, "r2SCAN": {"vacuum_step_hafnia_less_silica_eV": -0.488, "slab_gap_eV": 4.395, "highest_filled_state_shares": {"O": 0.95, "Si": 0.0, "Hf": 0.05, "Ca": 0.0, "Sc": 0.0}, "lowest_empty_state_shares": {"O": 0.47, "Si": 0.08, "Hf": 0.09, "Ca": 0.07, "Sc": 0.28}, "threshold_shift_V": -1.031, "largest_force_left_eV_per_angstrom": 0.155, "dopants": {"Ca": {"effective_coordination_number": 4.72, "oxygen_bond_angstrom": 2.35, "share_of_its_oxygens_on_Si": 0.68, "share_of_its_oxygens_on_Hf": 0.44}, "Sc": {"effective_coordination_number": 5.21, "oxygen_bond_angstrom": 2.087, "share_of_its_oxygens_on_Si": 0.27, "share_of_its_oxygens_on_Hf": 0.82}}, "Si_O_Si_bridges": 40, "oxygens_on_one_Si": 16, "O_O_bonds": 0}, "structure_from_the_learned_potentials": {"cell_angstrom": [10.5, 10.5, 28.0], "elements": "O Si O Si O O O Si O O Si Si O O Si Si O Si O Si O O O O O O Si O O Si Si O Si O O O O O O O O O Si O Si Si Si Si O O O O O O O O Si Si O O O O Si Si O O Si O O O O Si O O Hf O Hf O O O O O O O Hf Hf O Hf O O O O O O O O O O O Hf O Hf O O O Hf Hf O Hf O Hf O O O O Hf O O O O O Hf Hf Hf O Hf O Hf O O O O O Hf Hf O Hf Hf Hf O Hf O Hf O Ca O O O O Ca O Ca Ca Ca O O O Ca O Sc Sc", "tags": "10011010111001110001011000111001110010000001100101111000100010110011111012112111111111122212211122222221211122212221212122211111222121122221112211111111111111111", "positions_angstrom": [[5.456, 1.423, 12.191], [8.084, 5.656, 6.583], [2.458, 1.23, 7.779], [0.535, 1.483, 12.055], [3.937, 5.746, 9.805], [4.621, 7.228, 5.488], [2.565, 3.237, 9.789], [8.967, 0.831, 7.167], [2.126, 0.737, 14.887], [5.464, 7.98, 10.375], [3.393, 4.393, 10.572], [7.81, 8.662, 6.784], [7.625, 8.585, 8.417], [8.312, 7.007, 10.507], [2.286, 6.573, 12.197], [6.377, 8.956, 9.48], [8.011, 5.58, 8.211], [2.859, 3.557, 5.75], [8.404, 7.239, 6.256], [7.545, 8.442, 14.112], [5.014, 1.647, 7.225], [6.704, 6.992, 14.204], [9.854, 2.492, 11.629], [6.356, 9.006, 6.152], [0.539, 3.223, 7.947], [4.599, 8.04, 7.951], [5.884, 2.592, 11.203], [9.139, 4.529, 10.225], [4.46, 1.546, 14.948], [5.016, 5.669, 5.902], [3.93, 6.607, 8.377], [6.67, 9.706, 13.743], [1.247, 7.39, 9.246], [2.529, 4.966, 11.827], [9.648, 1.973, 6.218], [4.716, 5.544, 7.48], [0.88, 0.651, 10.667], [10.43, 6.488, 8.935], [6.643, 5.344, 5.818], [5.637, 10.237, 8.741], [2.336, 6.854, 8.135], [2.965, 3.714, 7.361], [6.07, 1.26, 8.372], [7.318, 3.201, 11.642], [3.592, 0.24, 15.441], [10.417, 3.417, 6.429], [4.815, 8.59, 6.422], [8.464, 8.483, 11.199], [9.85, 0.458, 8.462], [7.277, 9.528, 10.782], [9.779, 9.265, 10.775], [1.933, 2.161, 12.48], [1.738, 7.25, 10.794], [3.967, 4.629, 5.155], [7.546, 1.38, 7.725], [0.984, 8.976, 9.027], [6.638, 5.457, 14.97], [3.644, 0.997, 6.637], [3.87, 9.921, 6.207], [9.304, 4.615, 6.198], [4.789, 3.849, 11.24], [1.226, 3.705, 5.446], [8.992, 5.922, 9.462], [8.871, 3.777, 11.648], [8.76, 9.914, 6.379], [3.258, 1.998, 5.39], [0.094, 10.151, 9.668], [5.678, 5.517, 16.293], [5.94, 2.217, 9.635], [1.205, 6.701, 13.387], [8.57, 8.187, 12.789], [2.073, 2.758, 8.314], [8.627, 8.692, 15.276], [3.229, 9.24, 21.023], [8.592, 3.736, 17.101], [5.948, 4.508, 13.867], [1.477, 8.126, 21.309], [1.422, 7.81, 19.147], [1.487, 0.087, 18.803], [10.381, 2.531, 17.252], [3.222, 2.688, 17.241], [8.274, 5.317, 18.458], [4.973, 2.64, 19.146], [4.992, 0.138, 18.951], [3.237, 1.304, 18.746], [1.457, 8.992, 17.404], [6.711, 7.925, 17.201], [10.228, 0.213, 22.412], [8.476, 4.31, 22.838], [4.975, 4.31, 22.845], [3.331, 7.965, 17.369], [8.479, 1.504, 22.787], [1.48, 9.564, 22.836], [5.091, 7.941, 19.204], [1.189, 3.258, 15.144], [1.388, 5.295, 18.978], [10.227, 9.24, 21.022], [8.476, 9.562, 22.838], [4.977, 6.753, 22.788], [3.229, 5.46, 22.414], [10.224, 1.463, 20.827], [3.229, 0.209, 22.414], [1.474, 6.754, 22.781], [8.491, 2.602, 19.036], [1.473, 1.506, 22.784], [10.248, 1.164, 18.748], [10.168, 6.422, 18.673], [10.45, 0.648, 13.372], [6.728, 0.211, 22.414], [3.23, 3.99, 21.023], [8.476, 2.875, 21.312], [6.713, 10.469, 17.075], [6.723, 3.991, 21.024], [3.229, 1.463, 20.832], [4.978, 9.561, 22.841], [4.822, 4.017, 17.458], [6.722, 6.714, 20.832], [1.573, 8.543, 15.503], [6.725, 9.242, 21.022], [1.517, 2.616, 19.189], [10.227, 6.712, 20.828], [8.476, 8.126, 21.311], [6.726, 5.459, 22.416], [0.001, 1.506, 15.337], [5.017, 5.346, 18.889], [8.426, 9.104, 17.351], [10.342, 5.058, 16.969], [5.049, 9.176, 17.547], [1.48, 4.312, 22.837], [3.228, 6.714, 20.83], [4.981, 1.504, 22.79], [8.731, 2.34, 15.328], [8.479, 6.751, 22.782], [1.514, 3.94, 17.509], [6.675, 6.575, 18.731], [10.228, 3.988, 21.022], [4.977, 8.123, 21.313], [1.479, 2.874, 21.31], [10.228, 5.46, 22.411], [8.412, 7.83, 19.161], [6.736, 1.347, 18.629], [10.276, 0.004, 16.763], [4.976, 2.873, 21.314], [6.726, 1.465, 20.83], [5.635, 6.045, 12.037], [3.341, 0.027, 17.062], [3.072, 5.19, 16.976], [3.718, 7.178, 12.714], [4.344, 9.347, 15.144], [6.634, 1.885, 14.278], [9.067, 4.744, 12.86], [5.098, 9.648, 12.273], [10.274, 5.184, 14.54], [3.324, 7.25, 15.158], [8.093, 5.033, 15.55], [8.542, 0.064, 18.809], [6.627, 2.921, 17.159], [0.17, 8.806, 13.906], [10.161, 7.919, 17.345], [3.14, 6.491, 18.762], [2.789, 2.537, 14.145]]}, "structure_after_r2SCAN": {"cell_angstrom": [10.5, 10.5, 28.0], "elements": "O Si O Si O O O Si O O Si Si O O Si Si O Si O Si O O O O O O Si O O Si Si O Si O O O O O O O O O Si O Si Si Si Si O O O O O O O O Si Si O O O O Si Si O O Si O O O O Si O O Hf O Hf O O O O O O O Hf Hf O Hf O O O O O O O O O O O Hf O Hf O O O Hf Hf O Hf O Hf O O O O Hf O O O O O Hf Hf Hf O Hf O Hf O O O O O Hf Hf O Hf Hf Hf O Hf O Hf O Ca O O O O Ca O Ca Ca Ca O O O Ca O Sc Sc", "tags": "10011010111001110001011000111001110010000001100101111000100010110011111012112111111111122212211122222221211122212221212122211111222121122221112211111111111111111", "positions_angstrom": [[5.668, 1.433, 12.142], [8.084, 5.656, 6.583], [2.458, 1.23, 7.779], [0.402, 1.578, 11.943], [3.919, 5.708, 9.793], [4.621, 7.228, 5.488], [2.515, 3.249, 9.79], [8.967, 0.831, 7.167], [2.022, 1.21, 14.776], [5.493, 7.898, 10.298], [3.348, 4.385, 10.588], [7.81, 8.662, 6.784], [7.625, 8.585, 8.417], [8.334, 6.992, 10.492], [2.331, 6.649, 12.128], [6.366, 8.943, 9.463], [8.011, 5.58, 8.211], [2.859, 3.557, 5.75], [8.404, 7.239, 6.256], [7.597, 8.633, 14.053], [5.014, 1.647, 7.225], [6.654, 7.294, 14.2], [9.584, 2.36, 11.432], [6.356, 9.006, 6.152], [0.539, 3.223, 7.947], [4.599, 8.04, 7.951], [5.906, 2.65, 11.179], [9.222, 4.504, 10.124], [4.369, 1.944, 14.642], [5.016, 5.669, 5.902], [3.93, 6.607, 8.377], [6.75, 9.918, 13.731], [1.236, 7.393, 9.213], [2.536, 5.012, 11.864], [9.648, 1.973, 6.218], [4.716, 5.544, 7.48], [0.888, 0.674, 10.639], [10.43, 6.488, 8.935], [6.643, 5.344, 5.818], [5.637, 10.237, 8.741], [2.336, 6.854, 8.135], [2.965, 3.714, 7.361], [6.07, 1.26, 8.372], [7.2, 3.579, 11.522], [3.509, 0.617, 15.068], [10.417, 3.417, 6.429], [4.815, 8.59, 6.422], [8.455, 8.483, 11.146], [9.85, 0.458, 8.462], [7.263, 9.513, 10.756], [9.782, 9.278, 10.766], [1.694, 2.426, 12.363], [1.731, 7.252, 10.741], [3.967, 4.629, 5.155], [7.546, 1.38, 7.725], [0.984, 8.976, 9.027], [6.588, 5.796, 14.954], [3.644, 0.997, 6.637], [3.87, 9.921, 6.207], [9.304, 4.615, 6.198], [4.678, 3.775, 11.294], [1.226, 3.705, 5.446], [9.005, 5.917, 9.444], [8.842, 3.8, 11.535], [8.76, 9.914, 6.379], [3.258, 1.998, 5.39], [0.098, 10.158, 9.657], [5.942, 5.91, 16.462], [5.943, 2.262, 9.603], [1.291, 6.889, 13.331], [8.553, 8.221, 12.736], [2.073, 2.758, 8.314], [8.748, 8.896, 15.131], [3.251, 9.517, 20.749], [8.606, 4.007, 16.853], [5.598, 4.988, 14.0], [1.499, 8.402, 21.035], [1.501, 8.112, 18.882], [1.552, 0.398, 18.478], [10.414, 2.839, 17.017], [3.243, 2.986, 16.998], [8.304, 5.597, 18.232], [4.993, 2.911, 18.878], [5.019, 0.416, 18.747], [3.262, 1.59, 18.463], [1.483, 9.287, 17.153], [6.748, 8.311, 16.98], [10.25, 0.489, 22.138], [8.498, 4.587, 22.564], [4.997, 4.586, 22.571], [3.396, 8.299, 17.044], [8.501, 1.781, 22.513], [1.501, 9.841, 22.562], [5.084, 8.189, 18.934], [1.173, 3.668, 14.971], [1.438, 5.602, 18.691], [10.249, 9.517, 20.748], [8.498, 9.839, 22.564], [4.999, 7.03, 22.514], [3.251, 5.737, 22.14], [10.246, 1.74, 20.553], [3.251, 0.486, 22.14], [1.496, 7.031, 22.507], [8.515, 2.885, 18.764], [1.495, 1.782, 22.51], [10.271, 1.467, 18.492], [10.182, 6.685, 18.431], [10.375, 0.764, 13.276], [6.749, 0.487, 22.14], [3.252, 4.267, 20.749], [8.498, 3.151, 21.038], [6.694, 10.853, 16.75], [6.745, 4.268, 20.75], [3.251, 1.74, 20.558], [5.0, 9.838, 22.567], [4.845, 4.302, 17.274], [6.744, 6.991, 20.558], [1.536, 8.896, 15.258], [6.747, 9.518, 20.748], [1.536, 2.902, 18.916], [10.249, 6.989, 20.554], [8.498, 8.402, 21.038], [6.748, 5.736, 22.142], [0.012, 1.798, 15.152], [4.989, 5.59, 18.748], [8.497, 9.382, 17.174], [10.337, 5.358, 16.738], [5.089, 9.483, 17.375], [1.502, 4.589, 22.564], [3.25, 6.99, 20.556], [5.003, 1.781, 22.516], [8.701, 2.561, 15.177], [8.5, 7.028, 22.508], [1.551, 4.247, 17.225], [6.667, 6.812, 18.415], [10.25, 4.265, 20.748], [4.999, 8.4, 21.039], [1.501, 3.151, 21.036], [10.25, 5.737, 22.137], [8.428, 8.097, 18.894], [6.757, 1.653, 18.374], [10.258, 0.305, 16.576], [4.998, 3.15, 21.04], [6.748, 1.742, 20.556], [5.617, 6.059, 11.934], [3.512, 0.319, 16.696], [3.151, 5.496, 16.699], [3.758, 7.276, 12.551], [4.026, 9.784, 14.344], [6.653, 1.614, 14.519], [9.256, 4.712, 12.725], [5.076, 9.748, 12.299], [10.264, 5.497, 14.38], [3.251, 7.586, 14.854], [8.082, 5.276, 15.286], [8.532, 0.367, 18.577], [6.628, 3.207, 16.918], [0.163, 9.006, 13.653], [10.212, 8.214, 17.15], [3.189, 6.8, 18.491], [2.72, 3.0, 13.902]]}, "run_times": ["melt and quench of 2 cells with the learned potential PET-MAD, 64 runs (161 atoms): 2,062 to 7,058 s each on 4 vCPUs (AMD EPYC, Intel Xeon).", "r²SCAN relaxation, 128 runs (161 atoms): 92 to 856 s each on 16 vCPUs (AMD EPYC, Intel Xeon).", "HSE06 single point, 4 runs (161 atoms): 427 to 442 s each on 16 vCPUs (AMD EPYC)."]}